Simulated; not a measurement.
{"material": "amorphous SiO₂/largely crystalline HfO₂ with an oxide layer of Po", "family": "dipole layers between amorphous silica and largely crystalline hafnia", "design": {"dopant": "Po", "codopant": null, "share": 50}, "added_cations_1e14_per_cm2": {"Po": 7.26}, "method": "Learned potentials made this structure. NEP89 quenched the two films, and PET-MAD relaxed them, and then, with every mass set to 25 u, melted the middle of the stack at 5000 K, held it at 3200 K for 4.5 ps, cooled it to 1400 K in 9 ps and then to 100 K, and relaxed it. r²SCAN at 500 eV (PAW, Γ point, dipole correction) then relaxed it for up to 12 steps, towards 0.12 eV/Å. Atoms tagged 0 stayed where the potentials put them, and those tagged 2 moved as one body. The undoped stacks' and crystalline oxides' values were calculated beforehand in the DFT code, with the same PAW files. A threshold shift is the vacuum step of a blank, which is the same stack with a layer of HfO₂, less this stack's.", "check_against_measurements": "This method missed its check: for six elements, differences between mean shifts were 0.32 V off, where 0.25 was allowed and predicting no change gives 0.44. That supports a large change's direction, and not its size. The other quantities are unchecked. No measured shift was compared for Po.", "limits": "There is no silicon channel, gate metal or fixed charge, and the layer was put at the interface by hand. The potentials have no explicit long-range electrostatics. PET-MAD's energies favour large dipoles more than r²SCAN's do, so it probably exaggerates differences between layers. The slab's free faces can set its gap. The melt's height is fixed by an assumed volume for each oxide, which the added thickness mostly repeats.", "note": "This is one small glass. Its step scatters from glass to glass by 0.6 to 1.2 V, depending on the layer, so only the mean of many is a prediction. A state's shares are as the DFT code divides it among the atoms, and another division would give other shares.", "zero_of_the_shifts": "The blank only adds HfO₂ to HfO₂, which should shift nothing, yet its vacuum step lies 0.26 ± 0.05 V from that of the stack with no layer, for an unknown cause. So the zero of these shifts is unsure by about that much, and those from the blank were mostly more negative than the measured ones.", "threshold_shift_of_all_cells_V": {"mean": -0.785, "standard_error": 0.059, "cells": 126, "mean_from_the_stack_with_no_layer": -0.517}, "left_out_of_the_mean_because": "the gap was under 0.2 eV", "r2SCAN": {"vacuum_step_hafnia_less_silica_eV": -0.667, "slab_gap_eV": 0.102, "highest_filled_state_shares": {"O": 0.45, "Si": 0.02, "Hf": 0.01, "Po": 0.52}, "lowest_empty_state_shares": {"O": 0.46, "Si": 0.02, "Hf": 0.01, "Po": 0.51}, "threshold_shift_V": -0.698, "largest_force_left_eV_per_angstrom": 0.12, "dopants": {"Po": {"effective_coordination_number": 3.64, "oxygen_bond_angstrom": 2.108, "share_of_its_oxygens_on_Si": 0.6, "share_of_its_oxygens_on_Hf": 0.28}}, "Si_O_Si_bridges": 40, "oxygens_on_one_Si": 16, "O_O_bonds": 1}, "structure_from_the_learned_potentials": {"cell_angstrom": [10.5, 10.5, 30.0], "elements": "O O O O O Si Si O Si Si Si Si O O O O O O Si O O O Si O Si Si O Si Si O O O O O O Si O O O O Si O O O O Si Si Si O O O Si Si Si O O O O O O O Si O O O Si O O Si Si O O Hf O O O Hf Hf O O O O Hf O O Hf O O Hf O Hf O O O Hf O O O O O Hf Hf O O O O O O O Hf O O O O O O O Hf Hf Hf Hf O O O O O Hf O O Hf Hf O O Hf Hf O O Hf Hf O Hf Hf O O O O Po O O O O O Po O Po O O O Po Po O O Po Po O O Po O", "tags": "000111011101001011000011101100111010001100010100101011000010011110001111122112112121112111222211122221122222211211121122211122222212112112111221111111111111111111111111", "positions_angstrom": [[0.65, 7.372, 8.828], [7.923, 1.244, 9.056], [8.606, 9.774, 6.043], [4.345, 2.333, 12.925], [3.234, 9.556, 10.217], [8.039, 6.525, 10.145], [7.054, 9.508, 6.486], [1.778, 3.814, 14.341], [8.232, 2.803, 9.398], [5.261, 6.853, 11.652], [3.577, 5.791, 7.418], [4.63, 6.136, 14.682], [9.646, 9.429, 8.351], [1.666, 3.479, 5.491], [8.908, 7.914, 10.379], [0.365, 2.667, 7.589], [4.942, 3.864, 18.92], [3.947, 3.635, 10.595], [6.63, 6.561, 7.221], [2.725, 1.775, 7.113], [2.504, 6.864, 6.819], [7.392, 6.573, 8.666], [3.311, 1.056, 12.802], [2.121, 0.946, 11.655], [8.716, 8.339, 16.378], [6.426, 0.661, 8.794], [5.581, 0.356, 10.158], [8.974, 3.263, 13.608], [10.016, 9.482, 6.783], [9.395, 3.806, 5.719], [9.224, 5.453, 10.44], [6.752, 6.256, 11.167], [5.387, 8.367, 11.132], [0.58, 0.2, 6.6], [2.916, 8.22, 17.058], [1.262, 1.297, 7.603], [8.175, 3.65, 8.032], [7.003, 2.709, 5.792], [6.946, 3.3, 10.292], [3.886, 6.13, 11.142], [0.353, 3.848, 6.443], [1.536, 0.612, 9.031], [5.041, 6.431, 7.51], [4.313, 10.315, 12.465], [3.737, 4.37, 6.673], [1.564, 5.411, 14.68], [5.783, 1.675, 6.102], [3.136, 2.977, 6.107], [5.229, 6.674, 13.26], [4.432, 2.27, 5.374], [9.881, 2.028, 14.272], [7.929, 3.869, 6.445], [2.993, 4.928, 10.372], [1.86, 10.394, 10.416], [6.676, 9.743, 8.059], [6.801, 7.912, 6.316], [5.627, 1.62, 7.736], [6.175, 0.134, 5.66], [5.003, 6.631, 19.035], [0.434, 5.36, 7.059], [0.163, 8.031, 6.366], [10.204, 8.502, 9.553], [0.6, 9.343, 10.661], [9.898, 3.942, 12.466], [5.134, 4.57, 14.812], [0.928, 6.899, 7.272], [2.892, 5.455, 8.85], [7.207, 5.324, 6.334], [4.656, 9.782, 10.965], [10.266, 4.274, 10.927], [1.375, 4.651, 10.788], [3.001, 6.122, 14.655], [10.284, 2.684, 19.23], [1.493, 0.207, 22.613], [10.237, 8.313, 24.623], [6.663, 9.352, 20.681], [6.808, 7.873, 19.297], [3.24, 1.624, 23.096], [10.284, 9.367, 20.842], [10.241, 1.388, 20.889], [6.741, 0.254, 24.567], [5.214, 7.034, 15.856], [10.238, 6.872, 23.099], [8.54, 6.575, 19.016], [6.903, 0.384, 14.584], [8.486, 5.196, 20.495], [4.988, 7.987, 22.809], [4.92, 1.394, 18.992], [1.469, 0.059, 20.466], [7.262, 8.05, 17.066], [4.989, 9.46, 24.198], [8.5, 5.459, 22.613], [3.239, 0.255, 24.569], [8.486, 7.985, 22.811], [3.218, 2.706, 19.215], [3.191, 1.371, 20.911], [5.093, 9.047, 18.637], [6.735, 8.313, 24.626], [4.989, 2.738, 22.806], [6.741, 5.503, 24.568], [4.989, 4.21, 24.196], [1.511, 5.237, 20.503], [8.831, 7.351, 15.048], [10.242, 5.504, 24.573], [3.239, 5.505, 24.571], [3.24, 8.315, 24.623], [8.5, 0.207, 22.613], [1.492, 5.457, 22.614], [10.241, 0.253, 24.571], [10.196, 7.882, 19.454], [0.778, 5.561, 16.074], [8.49, 2.736, 22.811], [10.257, 3.069, 16.965], [3.238, 9.346, 20.453], [1.485, 6.715, 19.104], [1.489, 7.985, 22.812], [1.231, 9.234, 18.813], [3.298, 7.782, 19.165], [3.238, 6.875, 23.098], [6.737, 6.874, 23.099], [1.49, 9.46, 24.198], [6.763, 4.065, 20.642], [8.536, 9.08, 19.077], [10.213, 4.075, 20.705], [4.994, 0.211, 22.613], [10.241, 3.063, 24.62], [8.49, 9.459, 24.198], [6.738, 3.064, 24.622], [1.492, 2.736, 22.809], [1.492, 4.209, 24.198], [8.481, 0.033, 20.473], [3.242, 3.063, 24.622], [6.773, 6.602, 20.94], [4.98, 5.213, 20.488], [6.738, 1.626, 23.097], [10.219, 6.572, 21.003], [8.524, 3.915, 18.751], [8.493, 4.209, 24.197], [4.977, 0.008, 20.418], [6.748, 1.377, 20.865], [6.649, 2.664, 19.166], [10.241, 1.622, 23.096], [4.99, 5.46, 22.612], [3.239, 4.08, 20.746], [8.774, 4.36, 14.829], [1.496, 3.888, 18.949], [1.263, 9.278, 16.707], [7.49, 2.838, 13.139], [9.699, 2.984, 10.089], [1.017, 8.696, 14.583], [3.262, 6.605, 20.937], [1.468, 1.384, 18.903], [9.366, 4.914, 16.705], [3.223, 2.751, 16.845], [8.036, 1.133, 16.26], [8.523, 1.397, 18.879], [9.182, 9.85, 16.015], [6.608, 0.158, 17.251], [4.904, 2.703, 15.677], [5.423, 9.104, 16.346], [2.648, 1.013, 14.285], [6.538, 2.881, 16.935], [5.711, 3.592, 11.907], [10.131, 7.806, 13.514], [0.657, 6.075, 13.464], [10.119, 7.902, 17.207], [1.191, 2.193, 15.435], [6.818, 9.449, 14.724]]}, "structure_after_r2SCAN": {"cell_angstrom": [10.5, 10.5, 30.0], "elements": "O O O O O Si Si O Si Si Si Si O O O O O O Si O O O Si O Si Si O Si Si O O O O O O Si O O O O Si O O O O Si Si Si O O O Si Si Si O O O O O O O Si O O O Si O O Si Si O O Hf O O O Hf Hf O O O O Hf O O Hf O O Hf O Hf O O O Hf O O O O O Hf Hf O O O O O O O Hf O O O O O O O Hf Hf Hf Hf O O O O O Hf O O Hf Hf O O Hf Hf O O Hf Hf O Hf Hf O O O O Po O O O O O Po O Po O O O Po Po O O Po Po O O Po O", "tags": "000111011101001011000011101100111010001100010100101011000010011110001111122112112121112111222211122221122222211211121122211122222212112112111221111111111111111111111111", "positions_angstrom": [[0.65, 7.372, 8.828], [7.923, 1.244, 9.056], [8.606, 9.774, 6.043], [4.079, 2.398, 13.054], [3.207, 9.592, 10.236], [8.049, 6.51, 10.13], [7.054, 9.508, 6.486], [1.664, 3.984, 14.238], [8.277, 2.809, 9.395], [5.283, 6.853, 11.616], [3.577, 5.791, 7.418], [4.524, 6.26, 14.589], [9.646, 9.429, 8.351], [1.666, 3.479, 5.491], [8.908, 7.914, 10.356], [0.365, 2.667, 7.589], [4.794, 4.22, 18.697], [3.933, 3.597, 10.537], [6.63, 6.561, 7.221], [2.725, 1.775, 7.113], [2.504, 6.864, 6.819], [7.392, 6.573, 8.666], [3.164, 1.076, 12.872], [2.013, 0.932, 11.687], [8.515, 8.549, 16.174], [6.426, 0.661, 8.794], [5.57, 0.364, 10.157], [8.973, 3.429, 13.604], [10.016, 9.482, 6.783], [9.395, 3.806, 5.719], [9.268, 5.466, 10.354], [6.79, 6.317, 11.156], [5.338, 8.393, 11.127], [0.58, 0.2, 6.6], [2.949, 8.785, 16.88], [1.262, 1.297, 7.603], [8.175, 3.65, 8.032], [7.003, 2.709, 5.792], [7.116, 3.421, 10.324], [3.922, 6.107, 11.102], [0.353, 3.848, 6.443], [1.536, 0.612, 9.031], [5.041, 6.431, 7.51], [4.24, 10.39, 12.478], [3.737, 4.37, 6.673], [1.477, 5.586, 14.485], [5.783, 1.675, 6.102], [3.136, 2.977, 6.107], [5.249, 6.735, 13.216], [4.432, 2.27, 5.374], [9.853, 2.212, 14.308], [7.929, 3.869, 6.445], [3.017, 4.907, 10.363], [1.821, 10.405, 10.436], [6.676, 9.743, 8.059], [6.801, 7.912, 6.316], [5.627, 1.62, 7.736], [6.175, 0.134, 5.66], [4.847, 6.97, 18.789], [0.434, 5.36, 7.059], [0.163, 8.031, 6.366], [10.202, 8.498, 9.54], [0.578, 9.332, 10.651], [9.866, 3.98, 12.386], [4.962, 4.7, 14.816], [0.928, 6.899, 7.272], [2.892, 5.455, 8.85], [7.207, 5.324, 6.334], [4.622, 9.819, 10.999], [10.295, 4.282, 10.869], [1.399, 4.653, 10.773], [2.907, 6.319, 14.429], [10.115, 3.048, 19.036], [1.315, 0.57, 22.374], [10.06, 8.675, 24.384], [6.5, 9.709, 20.512], [6.636, 8.222, 19.127], [3.062, 1.986, 22.857], [10.114, 9.713, 20.583], [10.055, 1.737, 20.657], [6.564, 0.616, 24.329], [5.023, 7.215, 15.753], [10.06, 7.235, 22.86], [8.298, 6.909, 18.864], [6.909, 0.581, 14.261], [8.317, 5.531, 20.301], [4.811, 8.349, 22.57], [4.769, 1.747, 18.764], [1.276, 0.4, 20.197], [7.039, 8.333, 16.868], [4.812, 9.822, 23.959], [8.323, 5.821, 22.374], [3.062, 0.617, 24.33], [8.309, 8.347, 22.572], [3.057, 3.064, 19.016], [3.028, 1.718, 20.678], [4.983, 9.405, 18.458], [6.558, 8.675, 24.387], [4.811, 3.101, 22.567], [6.563, 5.866, 24.329], [4.812, 4.572, 23.958], [1.344, 5.631, 20.26], [8.64, 7.644, 14.794], [10.065, 5.866, 24.334], [3.062, 5.867, 24.332], [3.063, 8.677, 24.385], [8.323, 0.569, 22.374], [1.314, 5.819, 22.375], [10.064, 0.615, 24.332], [9.996, 8.231, 19.16], [0.751, 5.817, 15.924], [8.312, 3.098, 22.572], [10.1, 3.363, 16.833], [3.024, 9.719, 20.141], [1.342, 7.124, 18.841], [1.311, 8.348, 22.574], [0.89, 9.67, 18.435], [3.176, 8.137, 18.906], [3.06, 7.237, 22.859], [6.559, 7.236, 22.86], [1.312, 9.822, 23.96], [6.586, 4.418, 20.442], [8.322, 9.435, 18.845], [10.071, 4.437, 20.511], [4.817, 0.574, 22.374], [10.064, 3.425, 24.381], [8.312, 9.821, 23.959], [6.56, 3.426, 24.383], [1.315, 3.098, 22.57], [1.314, 4.571, 23.959], [8.31, 0.379, 20.24], [3.064, 3.426, 24.384], [6.559, 6.951, 20.742], [4.816, 5.567, 20.26], [6.561, 1.988, 22.858], [10.066, 6.938, 20.744], [8.375, 4.254, 18.6], [8.315, 4.571, 23.959], [4.81, 0.364, 20.186], [6.588, 1.732, 20.626], [6.511, 3.033, 18.946], [10.063, 1.985, 22.858], [4.813, 5.822, 22.373], [3.067, 4.451, 20.52], [8.836, 4.689, 14.666], [1.32, 4.285, 18.717], [1.137, 9.542, 16.36], [7.462, 2.967, 13.319], [9.772, 2.974, 10.032], [0.668, 9.152, 14.021], [3.102, 6.976, 20.693], [1.313, 1.773, 18.688], [9.368, 5.263, 16.512], [3.126, 3.033, 16.731], [7.895, 1.354, 16.017], [8.35, 1.71, 18.624], [9.014, 10.092, 15.993], [6.291, 0.552, 16.866], [4.819, 2.876, 15.619], [5.275, 9.283, 16.139], [2.463, 1.0, 14.343], [6.49, 3.214, 16.754], [5.681, 3.313, 11.836], [9.909, 7.953, 13.214], [0.554, 6.295, 13.32], [9.731, 7.904, 17.042], [1.152, 2.376, 15.465], [6.698, 9.675, 14.482]]}, "run_times": ["melt and quench of 2 cells with the learned potential PET-MAD, 64 runs (168 atoms): 2,073 to 5,626 s each on 4 vCPUs (AMD EPYC, Intel Xeon).", "r²SCAN relaxation, 128 runs (168 atoms): 518 to 2,267 s each on 16 vCPUs (AMD EPYC, Intel Xeon).", "HSE06 single point, 4 runs (168 atoms): 678 to 897 s each on 16 vCPUs (AMD EPYC)."]}